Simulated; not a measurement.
{"material": "BiClTe on WSeTe", "family": "stacked monolayers of unlike semiconductors", "design": {"first": "WSeTe", "second": "BiClTe"}, "what": "The band offsets of one monolayer on another. The barrier for an electron is the second sheet's conduction edge less the first's, and for a hole the first's valence edge less the second's. Where a sheet's two faces are of different elements, the one named last faces the other sheet. A polar sheet's free structure may be given either way up. No sheet's stability was tested. Structures are Cartesian, in Å.", "method": "The programs are VASP 6.6.1 (our patched build r9) and our DFT code, both without spin polarisation. Each free sheet is relaxed in r²SCAN+rVV10 in VASP, within its structure type, after a rough relaxation in PBEsol. Its band edges against the vacuum are from HSE06 in VASP, plus a shift by spin–orbit coupling. Its r²SCAN edges, which are given for comparison, are also VASP's, without the coupling. For WSeTe, the spin–orbit shift is from r²SCAN in VASP. The rise in the vacuum level across WSeTe is from HSE06 in VASP, without the coupling. For BiClTe, the spin–orbit shift is the difference between HSE06's bands with and without the coupling, in our DFT code. That sheet's bands are then interpolated onto a finer k-mesh, with the help of r²SCAN's bands with the coupling, also from our DFT code. The rise in the vacuum level across BiClTe is from HSE06 in VASP, plus what the coupling adds to it in our DFT code's HSE06. A slightly strained common cell gives the spacing, the binding and the dipole that joining makes, which is added to the offsets. The stack is relaxed in r²SCAN+rVV10 in VASP, with no dipole correction. Its binding and dipole are from single points in r²SCAN+rVV10 in our DFT code, with a dipole correction and without spin–orbit coupling. The common cell stands for a twisted or incommensurate stack, on which the spacing and binding depend. The sheets' mixing of states and screening of each other are left out, as are excitons, and an alloy is one ordered cell. The check against measurements used only VASP, with spin–orbit shifts from r²SCAN, so the steps in our DFT code are untested against measurement.", "check_against_measurements": {"summary": "No barrier for electrons was scored against a measurement in this family. Five between dichalcogenides of Mo, W or Pt were missed by 0.07 eV on average (Baranowski 2017, Li 2021, Catanzaro 2023, Zhao 2024, Zhang 2025). The one that was found for another sheet, from MoS₂ into BN, is converted from two measurements for holes that disagree (Xing 2020, Huberich 2026), and the calculation is 1.3 eV under their mean. The barrier for holes failed its check, mostly through doubtful measurements that it missed by up to 2.8 eV, as from WSe₂ into SnS₂ (Zribi 2019). It was 0.4 to 0.5 eV too small into BN from three dichalcogenides (Ulstrup 2019, Sushko 2020, Magorrian 2022), and 0.4 too large from MoSe₂ into PbI₂ (Xiao 2020). From WS₂ into GaS it is 0.97 eV, against 0.58 for stoichiometric GaS and 0.92 for a sulphur-poor film (Lu 2021). The least change below is a guess from those misses. No binding energy was checked.", "properties": {"barrier for electrons": {"bar": "unchecked", "least_change_taken_as_resolved": "0.6 eV"}}, "failed": {"barrier for holes": "an error in a change of 1.12 eV, against a bar of 0.35 and 1.07 for predicting no change, mostly through three doubtful measurements among nine"}}, "first": {"name": "WSeTe", "formula": "WTeSe", "structure_type": "trigonal prisms, like MoS₂", "edges_against_the_facing_vacuum_eV": {"r2SCAN": {"valence": -4.731, "conduction": -3.255}, "HSE06": {"valence": -4.903, "conduction": -3.104}, "HSE06_with_spin_orbit_shift": {"valence": -4.648, "conduction": -3.154}}, "edges_in_this_cell's_zone": ["K", "K"], "gap_eV": 1.493, "least_direct_gap_eV": 1.493, "vacuum_rise_from_far_to_facing_side_eV": -0.772, "before_relaxing": {"symbols": ["Se", "W", "Te"], "cell": [[3.3667, 0.0, 0.0], [-1.68335, 2.915648, 0.0], [0.0, 0.0, 17.626594]], "positions": [[-0.0, 1.943765, 7.0], [0.0, 0.0, 8.681272], [-0.0, 1.943765, 10.626594]]}, "relaxed": {"symbols": ["Se", "W", "Te"], "cell": [[3.420132, 0.0, 0.0], [-1.710066, 2.961921, 0.0], [0.0, 0.0, 17.471381]], "positions": [[-0.0, 1.974614, 7.0], [-0.0, 0.0, 8.614194], [-0.0, 1.974614, 10.471381]]}}, "second": {"name": "BiClTe", "formula": "BiTeCl", "structure_type": "octahedra, like CdI₂", "edges_against_the_facing_vacuum_eV": {"r2SCAN": {"valence": -6.131, "conduction": -3.958}, "HSE06": {"valence": -6.347, "conduction": -3.876}, "HSE06_with_spin_orbit_shift": {"valence": -5.883, "conduction": -4.546}}, "edges_in_this_cell's_zone": ["Γ", "Γ"], "gap_eV": 1.337, "least_direct_gap_eV": 1.337, "vacuum_rise_from_far_to_facing_side_eV": -1.3, "before_relaxing": {"symbols": ["Cl", "Bi", "Te"], "cell": [[3.7752, 0.0, 0.0], [-1.8876, 3.269419, 0.0], [0.0, 0.0, 17.550974]], "positions": [[0.0, 2.179613, 7.0], [0.0, 0.0, 8.489593], [1.8876, 1.089806, 10.550974]]}, "relaxed": {"symbols": ["Cl", "Bi", "Te"], "cell": [[4.247868, 0.0, 0.0], [-2.123934, 3.678762, 0.0], [0.0, 0.0, 17.38931]], "positions": [[-0.0, 2.452508, 7.0], [-0.0, 0.0, 8.623537], [2.123934, 1.226254, 10.38931]]}}, "alignment": "type II, with electrons in BiClTe and holes in WSeTe, 0.17 eV apart", "barriers_from_first_into_second_eV": {"electron": -1.327, "hole": 1.17}, "stack": {"principal_strains": [[-0.0065, -0.0065], [0.0066, 0.0066]], "spacing_A": 3.843, "rigid_binding_meV_per_A2": 13.96, "rise_of_second_sheet_by_the_dipole_eV": 0.065, "before_relaxing": {"symbols": ["Se", "W", "Te", "Se", "W", "Te", "Se", "W", "Te", "Se", "W", "Te", "Se", "W", "Te", "Se", "W", "Te", "Se", "W", "Te", "Se", "W", "Te", "Se", "W", "Te", "Se", "W", "Te", "Se", "W", "Te", "Se", "W", "Te", "Se", "W", "Te", "Se", "W", "Te", "Se", "W", "Te", "Se", "W", "Te", "Se", "W", "Te", "Se", "W", "Te", "Se", "W", "Te", "Cl", "Bi", "Te", "Cl", "Bi", "Te", "Cl", "Bi", "Te", "Cl", "Bi", "Te", "Cl", "Bi", "Te", "Cl", "Bi", "Te", "Cl", "Bi", "Te", "Cl", "Bi", "Te", "Cl", "Bi", "Te", "Cl", "Bi", "Te", "Cl", "Bi", "Te", "Cl", "Bi", "Te"], "cell": [[14.811842, 0.0, 0.0], [-7.405921, 12.827432, 0.0], [0.0, 0.0, 24.442691]], "positions": [[9.744633, 1.125213, 7.0], [11.69356, 1.350256, 8.614194], [9.744633, 1.125213, 10.471381], [9.354848, 4.500853, 7.0], [11.303774, 4.725896, 8.614194], [9.354848, 4.500853, 10.471381], [6.62635, 2.475469, 7.0], [8.575277, 2.700512, 8.614194], [6.62635, 2.475469, 10.471381], [3.897853, 0.450085, 7.0], [5.84678, 0.675128, 8.614194], [3.897853, 0.450085, 10.471381], [6.236565, 5.851109, 7.0], [8.185492, 6.076152, 8.614194], [6.236565, 5.851109, 10.471381], [3.508068, 3.825725, 7.0], [5.456995, 4.050768, 8.614194], [3.508068, 3.825725, 10.471381], [0.779571, 1.800341, 7.0], [2.728497, 2.025384, 8.614194], [0.779571, 1.800341, 10.471381], [5.456995, 12.60239, 7.0], [0.0, 0.0, 8.614194], [5.456995, 12.60239, 10.471381], [5.84678, 9.22675, 7.0], [7.795707, 9.451792, 8.614194], [5.84678, 9.22675, 10.471381], [3.118283, 7.201365, 7.0], [5.067209, 7.426408, 8.614194], [3.118283, 7.201365, 10.471381], [0.389786, 5.175981, 7.0], [2.338712, 5.401024, 8.614194], [0.389786, 5.175981, 10.471381], [12.47313, 3.150597, 7.0], [-0.389785, 3.37564, 8.614194], [12.47313, 3.150597, 10.471381], [2.728498, 10.577006, 7.0], [4.677424, 10.802048, 8.614194], [2.728498, 10.577006, 10.471381], [0.0, 8.551621, 7.0], [1.948927, 8.776664, 8.614194], [0.0, 8.551621, 10.471381], [-2.728497, 6.526237, 7.0], [-0.77957, 6.75128, 8.614194], [-2.728497, 6.526237, 10.471381], [-0.389785, 11.927262, 7.0], [1.559142, 12.152304, 8.614194], [-0.389785, 11.927262, 10.471381], [-3.118282, 9.901878, 7.0], [-1.169356, 10.12692, 8.614194], [-3.118282, 9.901878, 10.471381], [8.965063, 7.876493, 7.0], [-3.897853, 8.101536, 8.614194], [8.965063, 7.876493, 10.471381], [-6.236565, 11.252134, 7.0], [-4.287638, 11.477176, 8.614194], [-6.236565, 11.252134, 10.471381], [10.184561, 0.17, 17.442691], [11.418882, 2.307905, 15.819154], [8.950241, 2.307905, 14.053381], [6.481601, 6.583716, 17.442691], [7.715921, 8.721621, 15.819154], [5.247281, 8.721621, 14.053381], [6.481601, 2.307905, 17.442691], [7.715921, 4.445811, 15.819154], [5.247281, 4.445811, 14.053381], [-0.92432, 10.859527, 17.442691], [7.715921, 0.17, 15.819154], [5.247281, 0.17, 14.053381], [2.778641, 8.721621, 17.442691], [4.012961, 10.859527, 15.819154], [1.544321, 10.859527, 14.053381], [2.778641, 4.445811, 17.442691], [4.012961, 6.583716, 15.819154], [1.54432, 6.583716, 14.053381], [2.77864, 0.17, 17.442691], [4.012961, 2.307905, 15.819154], [1.54432, 2.307905, 14.053381], [-0.92432, 6.583716, 17.442691], [0.31, 8.721621, 15.819154], [-2.15864, 8.721621, 14.053381], [-0.92432, 2.307905, 17.442691], [0.31, 4.445811, 15.819154], [-2.15864, 4.445811, 14.053381], [6.481601, 10.859527, 17.442691], [0.31, 0.17, 15.819154], [12.653202, 0.17, 14.053381], [-4.62728, 8.721621, 17.442691], [-3.39296, 10.859527, 15.819154], [-5.8616, 10.859527, 14.053381], [10.184562, 4.445811, 17.442691], [-3.39296, 6.583716, 15.819154], [8.950241, 6.583716, 14.053381]]}, "relaxed": {"symbols": ["Se", "W", "Te", "Se", "W", "Te", "Se", "W", "Te", "Se", "W", "Te", "Se", "W", "Te", "Se", "W", "Te", "Se", "W", "Te", "Se", "W", "Te", "Se", "W", "Te", "Se", "W", "Te", "Se", "W", "Te", "Se", "W", "Te", "Se", "W", "Te", "Se", "W", "Te", "Se", "W", "Te", "Se", "W", "Te", "Se", "W", "Te", "Se", "W", "Te", "Se", "W", "Te", "Cl", "Bi", "Te", "Cl", "Bi", "Te", "Cl", "Bi", "Te", "Cl", "Bi", "Te", "Cl", "Bi", "Te", "Cl", "Bi", "Te", "Cl", "Bi", "Te", "Cl", "Bi", "Te", "Cl", "Bi", "Te", "Cl", "Bi", "Te", "Cl", "Bi", "Te", "Cl", "Bi", "Te"], "cell": [[14.811842, 0.0, 0.0], [-7.405921, 12.827432, 0.0], [0.0, 0.0, 24.707528]], "positions": [[9.740883, 1.125483, 7.011495], [11.692702, 1.348814, 8.625878], [9.74992, 1.118595, 10.502167], [9.35496, 4.500047, 7.015358], [11.304443, 4.726544, 8.637297], [9.356942, 4.50078, 10.509348], [6.626353, 2.475257, 7.017183], [8.575124, 2.699718, 8.639842], [6.625734, 2.474184, 10.512489], [3.900282, 0.452475, 7.010555], [5.846591, 0.674371, 8.639608], [3.889159, 0.450939, 10.501012], [6.236808, 5.848994, 7.014374], [8.186801, 6.076279, 8.636741], [6.23914, 5.856788, 10.507094], [3.509811, 3.827331, 7.014623], [5.457399, 4.051168, 8.641361], [3.504045, 3.824595, 10.507738], [0.780433, 1.80415, 7.004547], [2.727075, 2.026935, 8.631879], [0.771884, 1.794077, 10.490129], [5.455002, 12.602799, 7.0], [-0.000734, 0.000577, 8.61689], [5.460468, 12.596936, 10.481369], [5.846803, 9.223464, 7.003258], [7.797508, 9.452675, 8.621142], [5.85355, 9.233148, 10.487096], [3.117877, 7.199696, 7.011718], [5.067272, 7.426208, 8.632558], [3.122588, 7.203752, 10.504923], [0.389949, 5.17797, 7.013017], [2.339433, 5.401547, 8.637791], [0.387365, 5.171967, 10.504833], [12.471537, 3.152582, 7.008897], [-0.391716, 3.375834, 8.629882], [12.472456, 3.14165, 10.498312], [2.72492, 10.575605, 7.008255], [4.678527, 10.800613, 8.620181], [2.737995, 10.575319, 10.495188], [-0.000723, 8.551231, 7.012997], [1.949076, 8.774553, 8.634161], [0.002124, 8.552032, 10.508154], [-2.728094, 6.525955, 7.013264], [-0.78037, 6.752105, 8.637843], [-2.729306, 6.52755, 10.507975], [-0.390639, 11.927741, 7.013673], [1.558115, 12.151511, 8.634524], [-0.388644, 11.925263, 10.508307], [-3.116031, 9.901307, 7.011109], [-1.168321, 10.127068, 8.637001], [-3.123232, 9.907122, 10.500849], [8.967456, 7.873096, 7.009291], [-3.897087, 8.10125, 8.634588], [8.964424, 7.885481, 10.497997], [-6.233584, 11.252403, 7.000751], [-4.28779, 11.479073, 8.627157], [-6.242172, 11.257101, 10.482729], [10.18894, 0.168593, 17.705792], [11.416326, 2.309434, 16.103558], [8.945853, 2.312936, 14.339146], [6.479901, 6.585823, 17.706309], [7.717189, 8.716433, 16.105], [5.240519, 8.715068, 14.348793], [6.482102, 2.307392, 17.706436], [7.716096, 4.443859, 16.10155], [5.247781, 4.443169, 14.337626], [-0.922303, 10.859992, 17.70718], [7.71187, 0.171285, 16.102328], [5.253699, 0.170404, 14.340036], [2.78012, 8.722167, 17.70473], [4.008492, 10.859624, 16.105787], [1.537606, 10.86173, 14.343051], [2.776166, 4.444029, 17.707463], [4.013439, 6.583223, 16.102914], [1.543397, 6.58373, 14.339108], [2.776705, 0.16675, 17.705322], [4.015769, 2.310971, 16.101887], [1.551945, 2.31244, 14.346961], [-0.924766, 6.582468, 17.70595], [0.307634, 8.721719, 16.100435], [-2.156494, 8.718648, 14.339865], [-0.924711, 2.30604, 17.704064], [0.312526, 4.449674, 16.102389], [-2.158822, 4.451824, 14.341971], [6.481767, 10.861516, 17.705244], [0.311906, 0.171973, 16.107628], [12.650074, 0.175964, 14.353653], [-4.629051, 8.724887, 17.704455], [-3.391207, 10.85856, 16.103495], [-5.856458, 10.85435, 14.352893], [10.184568, 4.448885, 17.707528], [-3.391654, 6.580593, 16.101891], [8.949294, 6.577517, 14.341144]]}}, "run_times": ["HSE06 bands of a free sheet in our DFT code, on 12×12 k-points (3 atoms): 20 s on 16 vCPUs (Intel Xeon).", "HSE06 bands of a free sheet with spin–orbit coupling in our DFT code, on 12×12 k-points (3 atoms): 348 s on 16 vCPUs (Intel Xeon).", "r²SCAN bands of a free sheet with spin–orbit coupling in our DFT code, on 24×24 k-points (3 atoms): 67 s on 16 vCPUs (AMD EPYC).", "single point in r²SCAN+rVV10, in our DFT code, 3 runs (36 to 93 atoms): 32 to 69 s each on 16 vCPUs (Intel Xeon)."]}